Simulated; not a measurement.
{"formula": "BeAlSiO4(OH)", "space_group": "P2_1/c", "property": "the elastic constants, and the bulk, shear and Young's moduli", "method": {"name": "small strains, starting from the crystal as relaxed in rVV10", "program": "VASP 6.6.1", "run_in": "rVV10", "as_run": ["VASP strained the relaxed crystal, in rVV10."], "in_general": "The cell is strained slightly along each independent direction, its atoms are relaxed, and the elastic constants are read from the stresses, in the ground state's own method and magnetic order. The moduli are Hill's means for a dense polycrystal at 0 K. They say how a perfect crystal gives at first, and nothing of when it yields or breaks. Our DFT code, VASP or ABINIT gives the forces and stresses, and our own scripts fit the constants to them. Outside our DFT code they also relax the atoms, and they correct VASP's stress for its cutoff."}, "notes": ["VASP strained the relaxed crystal, in rVV10."], "values": {"bulk_modulus_in_GPa": 145, "shear_modulus_in_GPa": 91, "Young's_modulus_in_GPa": 225}, "structure": {"cell": {"a": 4.678, "b": 14.473, "c": 4.832, "beta": 100.32}, "sites": [["Be", "4e", 0.0445, 0.1992, 0.3259], ["Al", "4e", 0.4566, 0.5559, 0.2486], ["H", "4e", 0.5145, 0.2054, 0.4788], ["Si", "4e", 0.0359, 0.6004, 0.6782], ["O", "4e", 0.0266, 0.7002, 0.8453], ["O", "4e", 0.1501, 0.6233, 0.3795], ["O", "4e", 0.2626, 0.5321, 0.8823], ["O", "4e", 0.2902, 0.0534, 0.8991], ["O", "4e", 0.3812, 0.1693, 0.3416]], "relaxed_in": "rVV10", "starting_structure": "a measured one from the Crystallography Open Database"}, "notes_on_the_results": {"notes": ["Elastic constants in GPa (atoms relaxed under strains of about 1%, x along a and y in the plane of a and b): C₁₁ = 268, C₁₂ = 81.3, C₁₃ = 97.4, C₂₂ = 239, C₂₃ = 76.1, C₃₃ = 299, C₄₄ = 100, C₅₅ = 105, C₆₆ = 73.6, C₁₅ = 16.8, C₂₅ = 16.6, C₃₅ = −9.1, C₄₆ = 12.8.", "A polycrystal, by Hill's mean: bulk modulus 145 GPa, shear modulus 90.8 GPa, Young's modulus 225 GPa, Poisson's ratio 0.24."]}, "run_times": {"this_calculation": ["The learned potential PET-OMat, finite-difference Hessian to precondition DFT's relaxation, 9 runs (36 atoms): 12 to 23 s each on 4 vCPUs (AMD EPYC), summing to 2.7 min.", "VASP, rVV10 relaxation in a fixed cell for the elastic constants, 9 runs (36 atoms, 72 k-points): from 2.1 min (2 steps) to 16 min (5 steps) on 32 vCPUs, summing to 68 min.", "Together these used 37 vCPU-hours."]}}